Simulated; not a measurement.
{"formula": "C13H13N3O2S", "space_group": "P-1", "property": "effective masses", "method": {"name": "r²SCAN+rVV10 without spin–orbit coupling or phonons, as the bare bands' conductivity masses, averaged over each edge's carriers at 300 K", "program": "The DFT code and BoltzTraP2 26.3.1"}, "notes": ["A carrier's mass is the harmonic mean over directions.", "The distance to the next band is the least at one k-point, among the states within 0.1 eV of the edge.", "A density-of-states mass gives the effective density of states at 300 K, and can lie under the conductivity mass where a band isn't parabolic.", "Coordinates of k are in the reciprocal axes of the conventional cell.", "The remaining notes are on the crystal's structure and ground state.", "In a crystal of molecules, the gap in r²SCAN+rVV10 was typically 35 to 45% narrower than by G₀W₀ in our tests."], "caution": "Some of these results are doubtful; see the notes after them.", "values": {"electron_mass_mₑ": 7.5, "electron_masses_by_direction_mₑ": {"along b": 2.9, "at 6° from [1−11]": 30, "at 7° from [10−1]": 42}, "electron_density_of_states_mass_mₑ": 8.9, "effective_density_of_conduction_states_at_300_K_per_cm3": 6.6e+20, "conduction_bottom_at": "near k = (0.2, 0.53, −0.05)", "distance_to_the_next_conduction_band_eV": 0.04, "hole_mass_mₑ": 12, "hole_masses_by_direction_mₑ": {"at 9° from c": 6.7, "at 16° from [11−1]": 17, "at 18° from the normal to the bc plane": 30}, "hole_density_of_states_mass_mₑ": 9.3, "effective_density_of_valence_states_at_300_K_per_cm3": 7.2e+20, "valence_top_at": "zone-boundary point k = (0.5, 0.5, 0.5)", "distance_to_the_next_valence_band_eV": 0.05}, "structure": {"cell": {"a": 8.666, "b": 9.744, "c": 9.6, "alpha": 60.38, "beta": 67.21, "gamma": 62.67}, "sites": [["C", "2i", 0.0846, 0.2939, 0.1538], ["C", "2i", 0.1718, 0.7552, 0.1123], ["C", "2i", 0.2103, 0.0005, 0.4042], ["C", "2i", 0.2165, 0.3393, 0.5392], ["C", "2i", 0.2287, 0.3567, 0.1254], ["C", "2i", 0.2282, 0.449, 0.5838], ["C", "2i", 0.2774, 0.0462, 0.5808], ["C", "2i", 0.2783, 0.5858, 0.1041], ["C", "2i", 0.2848, 0.1669, 0.6265], ["C", "2i", 0.3204, 0.7727, 0.6162], ["C", "2i", 0.3369, 0.8739, 0.669], ["C", "2i", 0.3621, 0.1147, 0.7553], ["C", "2i", 0.3679, 0.2346, 0.79], ["H", "2i", 0.0329, 0.6592, 0.7628], ["H", "2i", 0.0489, 0.3453, 0.0357], ["H", "2i", 0.0843, 0.8321, 0.0246], ["H", "2i", 0.0912, 0.7451, 0.2346], ["H", "2i", 0.1545, 0.3857, 0.4386], ["H", "2i", 0.1771, 0.5837, 0.5174], ["H", "2i", 0.2628, 0.8188, 0.0829], ["H", "2i", 0.3604, 0.5934, -0.0169], ["H", "2i", 0.3585, 0.6373, 0.6812], ["H", "2i", 0.3648, 0.5072, 0.1927], ["H", "2i", 0.3955, 0.8196, 0.7734], ["H", "2i", 0.4224, -0.0164, 0.8264], ["H", "2i", 0.4284, 0.1961, 0.8893], ["O", "2i", 0.155, 0.5033, 0.1426], ["O", "2i", 0.3868, 0.2921, 0.0846], ["N", "2i", 0.2131, 0.1098, 0.4465], ["N", "2i", 0.2561, 0.834, 0.4839], ["N", "2i", 0.3018, 0.3994, 0.7078], ["S", "2i", 0.1488, 0.0717, 0.2198]], "relaxed_in": "r²SCAN+rVV10", "starting_structure": "a measured one from the Crystallography Open Database"}, "ground_state": {"method": "r²SCAN+rVV10", "program": "dft", "energy_above_hull_meV_per_atom": 228, "magnetic_order": "none"}, "notes_on_the_results": {"notes": ["HSE06 puts the conduction bottom at zone-boundary point k = (0, 0.5, 0), so the electrons' masses may differ from these.", "The remaining notes are on the crystal's structure and ground state.", "Its volume ends 8% smaller than in the measured structure from which it began. The calculation leaves out thermal and zero-point expansion."], "on_the_method": {"known_error": "We have no test on crystals of molecules or on bands as narrow as its electrons' and holes', whose masses depend strongly on the functional, and whose real carriers often hop as small polarons."}}, "run_times": {"this_property": ["r²SCAN+rVV10 single point with band energies, 6 runs (64 atoms, 3×3×3 k-mesh): from 15 s (bands at 2 k-points) to 38 s (bands at 320 k-points) on 16 vCPUs, summing to 2.7 min.", "BoltzTraP2, band interpolation and Boltzmann transport (64 atoms, 6 bands, 332 irreducible k-points): 4 s on 4 vCPUs (AMD EPYC).", "Together these used 43 vCPU-minutes."]}}